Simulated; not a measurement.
{"formula": "Sr3ZnGe3", "space_group": "C2/m", "property": "plasma frequency and Fermi velocity", "method": {"name": "r²SCAN", "program": "The DFT code and BoltzTraP2 26.3.1", "known_error": "In our tests on 28 metals, its plasma frequencies missed the measured ones by 13% in the median and were mostly too high, most of all in the magnets Fe and FeSn, at 1.7 and 2.6 times the measured."}, "notes": ["BoltzTraP2 interpolated the bands from 11011 irreducible k-points. The sums over the Fermi surface are at 300 K, without spin–orbit coupling. The plasma frequency is Drude's, unscreened. All electrons are taken to have one mean free path λ, which isn't calculated. Correlations that make electrons heavier are left out."], "caution": "Some of these results are doubtful; see the notes after them.", "structure": {"cell": {"a": 11.137, "b": 4.764, "c": 14.88, "beta": 111.52}, "sites": [["Sr", "4i", 0.0375, 0, 0.3826], ["Sr", "4i", 0.0981, 0, 0.9226], ["Sr", "4i", 0.2477, 0, 0.2281], ["Zn", "4i", 0.2587, 0, 0.6018], ["Ge", "4i", 0.3688, 0, 0.4639], ["Ge", "4i", 0.3917, 0, 0.9238], ["Ge", "4i", 0.4527, 0, 0.7687]], "relaxed_in": "r²SCAN", "starting_structure": "a calculated one from the Alexandria database"}, "values": {"plasma_frequency_eV": 1.19, "rms_fermi_velocity_1e5_m_per_s": 3.15, "resistivity_times_mean_free_path_1e-16_ohm_m2": 119, "lowest_plasma_frequency_eV": 0.91, "highest_plasma_frequency_eV": 1.38, "resistivity_times_mean_free_path_along_best_axis_1e-16_ohm_m2": 91.5, "resistivity_times_mean_free_path_along_worst_axis_1e-16_ohm_m2": 183}, "ground_state": {"method": "r²SCAN", "program": "dft", "energy_above_hull_meV_per_atom": 50, "magnetic_order": "none"}, "notes_on_the_results": {"notes": ["The plasma frequency is 1.38 eV along b, 1.24 along a and 0.91 normal to the ab plane, with a root mean square of 1.19. On their own k-mesh, these sums have 0.14 states per eV and atom at the Fermi level.", "The resistivity times λ is 91.5 × 10⁻¹⁶ Ω m² along b, 114 at 2° from a and 183 at 2° from the normal to the ab plane, with a harmonic mean of 119.", "In this method it has few carriers, whose number rests on a slight overlap of the bands, so these figures are only rough."]}, "run_times": {"this_property": ["r²SCAN single point with band energies, 17 runs (14 atoms, 144 k-points): from 15 s (bands at 69 k-points) to 2.4 min (bands at 1,835 k-points) on 16 vCPUs, summing to 24 min.", "BoltzTraP2, band interpolation and Boltzmann transport, 4 runs (14 atoms, 5 bands): from 2 s (69 irreducible k-points) to 6 s (1,178 irreducible k-points) on 4 vCPUs (AMD EPYC), summing to 13 s.", "BoltzTraP2, band interpolation and Boltzmann transport, 2 runs (14 atoms, 5 bands): 56 s (3,727 irreducible k-points) and 6.2 min (11,011 irreducible k-points) on 32 vCPUs (AMD EPYC).", "Together these used 10 vCPU-hours."]}}